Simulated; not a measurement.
{"formula": "K3Na3CoBr8", "space_group": "R-3m", "property": "altermagnetism and spin splitting", "method": {"name": "r²SCAN+U+rVV10 (U = 2.3 eV on Co)", "program": "dft", "known_error": "Its classing of a given order agreed with a second analysis for all 137 antiferromagnets in our tests, so it is as sure as the calculated order and structure."}, "notes": ["These values belong to the calculated collinear order, which may well not be the real one, and another order would have others.", "The remaining notes are on the crystal's structure and ground state.", "In our tests on five chlorides and bromides, the gap in r²SCAN with a U was up to 1.5 eV too narrow.", "r²SCAN+U+rVV10 can choose the wrong magnetic order, or give one to a crystal that really has none."], "caution": "The crystal's structure or ground state is in some doubt; see the notes after the results.", "structure": {"cell": {"a": 8.48, "c": 22.218}, "sites": [["K", "9d", 0.5, 0, 0.5], ["Na", "9e", 0.5, 0, 0], ["Co", "3a", 0, 0, 0], ["Br", "6c", 0, 0, 0.2595], ["Br", "18h", 0.1503, 0.8497, 0.0668]], "relaxed_in": "r²SCAN+U+rVV10 (U = 2.3 eV on Co)", "starting_structure": "a calculated one from the Alexandria database"}, "values": {"is_altermagnet": false, "largest_spin_moment_within_a_sphere_μB": 2.71}, "ground_state": {"method": "r²SCAN+U+rVV10", "program": "dft", "energy_above_hull_meV_per_atom": 34, "magnetic_order": "antiferromagnetic", "kind_of_order_is_decided_in_this_method": false}, "notes_on_the_results": {"notes": ["In the calculated order, spins are opposed in 2/3 of the Co–Co pairs at 8.48 Å and in 2/3 at 8.88 Å. The real crystal's pattern can be another.", "It isn't an altermagnet, since a translation takes one spin's atoms to the other's, which makes the two spins' bands the same at every k-point. None of the orders that were searched is one.", "The remaining notes are on the crystal's structure and ground state.", "The magnetic order is undecided, since the lowest states are too close to rank with confidence. The spins lie 8.5 Å or more apart and hardly couple, so they would be paramagnetic at all but the lowest temperatures."]}}